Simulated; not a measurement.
{"material": "amorphous Sc₀.₈Y₀.₂O₁.₅ on GaN", "family": "amorphous insulators on GaN and silicon carbide", "design": {"channel": "GaN", "host": "Sc", "guest": "Y", "share": 0.2, "nitrogen": 0}, "what": "one periodic stack of amorphous Sc₀.₈Y₀.₂O₁.₅ and GaN(0001), with two interfaces", "formula": "Ga120Sc35Y9H18N120O75", "method": "Quenched from the melt with the learned potential PET-MAD, and partly relaxed in r²SCAN with the channel's inner planes held. The barriers use this stack's line-up, HSE06 edges for the channel, and dielectric-dependent PBE0 edges for the vibrating glass. The channel is two mirrored halves, whose backs are capped with hydrogen and face each other across a gap.", "check_against_measurements": {"summary": "Barriers for holes were compared with 18 photoemission values from three groups, mostly of simple oxides on GaN. A change of insulator within one group's values was 0.63 eV off, against 1.03 eV for predicting no change, but among the metal oxides alone it was hardly better than predicting no change. Barriers for electrons failed the same check (1.6 eV off, no better than no change), and oxynitrides, the interface's own dipole and the other properties are unchecked.", "properties": {"barrier for holes": {"bar": "missed, with an error in a change of 0.63 eV, where 0.5 was allowed and predicting no change gives 1.03", "least_change_taken_as_resolved": "0.65 eV"}}, "failed": {"barrier for electrons": "an error in a change of 1.63 eV, against a bar of 0.50 and 1.60 for predicting no change"}}, "known_limit": "Against 12 measured cases on GaN and SiC, ten of this method's conduction edges were within about 0.8 eV, as often high as low. MgO's was about 3 eV too low, and that of an oxide of Al and Ti 1.5 eV too high. So a change in the barrier for electrons between insulators was no better than predicting none.", "caveats": ["By our own rule, a cell is partly crystallised if its cations' strongest Bragg peak is over half a perfect crystal's. Glassy ones have 0.15 to 0.4 of it, and some lie between.", "The hybrid's gaps of these glasses can miss those of real films by about 2 eV either way. Silica's is 9.9 eV against a measured 8.9 (Afanas'ev and Stesmans, 2000), and MgO's barriers on GaN are 2.3 eV for holes and 0.1 for electrons, against a measured 1.2 and 2.8 (Supardan and colleagues, 2019)."], "quench_ps": 13.8, "partly_crystallised": false, "strongest_bragg_peak_of_the_cations": 0.377, "barriers_ev": {"electrons": 1.954, "holes": 0.846}, "r2scan_gap_at_one_k_point_ev": 2.425, "largest_force_left_ev_angstrom": 0.07, "structure_from_learned_potential": {"lattice_angstrom": [[9.567, 5.524, 0.0], [-9.567, 5.524, 0.0], [0.0, 0.0, 46.836]], "sites_fractional": [["Ga", 0.0034, 0.5032, 0.599], ["Ga", 0.168, 0.835, 0.5989], ["Ga", 0.0017, 0.0014, 0.5989], ["Ga", 0.1704, 0.3384, 0.5989], ["Ga", 0.3371, 0.6702, 0.5994], ["Ga", 0.3365, 0.1707, 0.5992], ["Ga", 0.5027, 0.5024, 0.5995], ["Ga", 0.67, 0.8364, 0.598], ["Ga", 0.504, 0.003, 0.5975], ["Ga", 0.6688, 0.335, 0.5992], ["Ga", 0.8362, 0.6686, 0.5978], ["Ga", 0.8372, 0.1702, 0.599], ["N", 0.17, 0.6693, 0.5855], ["N", 0.3351, 0.0025, 0.5856], ["N", 0.1695, 0.1703, 0.5857], ["N", 0.3375, 0.504, 0.5856], ["N", 0.5019, 0.8355, 0.5848], ["N", 0.5029, 0.3362, 0.5856], ["N", 0.6688, 0.6677, 0.585], ["N", 0.8365, 0.0034, 0.5853], ["N", 0.6697, 0.1699, 0.5849], ["N", 0.8355, 0.5008, 0.5854], ["N", 0.0025, 0.8349, 0.5848], ["N", 0.0039, 0.3374, 0.5851], ["Ga", 0.1672, 0.667, 0.5437], ["Ga", 0.3333, 0.0004, 0.5437], ["Ga", 0.1671, 0.1672, 0.5438], ["Ga", 0.334, 0.5006, 0.5438], ["Ga", 0.4999, 0.8332, 0.5433], ["Ga", 0.5005, 0.3338, 0.5438], ["Ga", 0.6666, 0.6664, 0.5435], ["Ga", 0.8339, 0.0006, 0.5436], ["Ga", 0.6674, 0.1674, 0.5434], ["Ga", 0.8336, 0.4998, 0.5436], ["Ga", 0.0004, 0.8336, 0.5434], ["Ga", 0.0006, 0.3339, 0.5436], ["N", 0.0, 0.5, 0.5299], ["N", 0.1667, 0.8333, 0.5299], ["N", 0.0, 0.0, 0.5299], ["N", 0.1667, 0.3333, 0.5299], ["N", 0.3333, 0.6667, 0.5299], ["N", 0.3333, 0.1667, 0.5299], ["N", 0.5, 0.5, 0.5299], ["N", 0.6667, 0.8333, 0.5299], ["N", 0.5, 0.0, 0.5299], ["N", 0.6667, 0.3333, 0.5299], ["N", 0.8333, 0.6667, 0.5299], ["N", 0.8333, 0.1667, 0.5299], ["Ga", 0.0, 0.5, 0.4882], ["Ga", 0.1667, 0.8333, 0.4882], ["Ga", 0.0, 0.0, 0.4882], ["Ga", 0.1667, 0.3333, 0.4882], ["Ga", 0.3333, 0.6667, 0.4882], ["Ga", 0.3333, 0.1667, 0.4882], ["Ga", 0.5, 0.5, 0.4882], ["Ga", 0.6667, 0.8333, 0.4882], ["Ga", 0.5, 0.0, 0.4882], ["Ga", 0.6667, 0.3333, 0.4882], ["Ga", 0.8333, 0.6667, 0.4882], ["Ga", 0.8333, 0.1667, 0.4882], ["N", 0.1667, 0.6667, 0.4745], ["N", 0.3333, 1.0, 0.4745], ["N", 0.1667, 0.1667, 0.4745], ["N", 0.3333, 0.5, 0.4745], ["N", 0.5, 0.8333, 0.4745], ["N", 0.5, 0.3333, 0.4745], ["N", 0.6667, 0.6667, 0.4745], ["N", 0.8333, 1.0, 0.4745], ["N", 0.6667, 0.1667, 0.4745], ["N", 0.8333, 0.5, 0.4745], ["N", 0.0, 0.8333, 0.4745], ["N", 1.0, 0.3333, 0.4745], ["Ga", 0.1667, 0.6667, 0.4327], ["Ga", 0.3333, 1.0, 0.4327], ["Ga", 0.1667, 0.1667, 0.4327], ["Ga", 0.3333, 0.5, 0.4327], ["Ga", 0.5, 0.8333, 0.4327], ["Ga", 0.5, 0.3333, 0.4327], ["Ga", 0.6667, 0.6667, 0.4327], ["Ga", 0.8333, 1.0, 0.4327], ["Ga", 0.6667, 0.1667, 0.4327], ["Ga", 0.8333, 0.5, 0.4327], ["Ga", 0.0, 0.8333, 0.4327], ["Ga", 1.0, 0.3333, 0.4327], ["N", 0.0, 0.5, 0.419], ["N", 0.1667, 0.8333, 0.419], ["N", 0.0, 0.0, 0.419], ["N", 0.1667, 0.3333, 0.419], ["N", 0.3333, 0.6667, 0.419], ["N", 0.3333, 0.1667, 0.419], ["N", 0.5, 0.5, 0.419], ["N", 0.6667, 0.8333, 0.419], ["N", 0.5, 0.0, 0.419], ["N", 0.6667, 0.3333, 0.419], ["N", 0.8333, 0.6667, 0.419], ["N", 0.8333, 0.1667, 0.419], ["Ga", 0.0, 0.5, 0.3773], ["Ga", 0.1667, 0.8333, 0.3773], ["Ga", 0.0, 0.0, 0.3773], ["Ga", 0.1667, 0.3333, 0.3773], ["Ga", 0.3333, 0.6667, 0.3773], ["Ga", 0.3333, 0.1667, 0.3773], ["Ga", 0.5, 0.5, 0.3773], ["Ga", 0.6667, 0.8333, 0.3773], ["Ga", 0.5, 0.0, 0.3773], ["Ga", 0.6667, 0.3333, 0.3773], ["Ga", 0.8333, 0.6667, 0.3773], ["Ga", 0.8333, 0.1667, 0.3773], ["N", 0.1667, 0.6667, 0.3636], ["N", 0.3333, 1.0, 0.3636], ["N", 0.1667, 0.1667, 0.3636], ["N", 0.3333, 0.5, 0.3636], ["N", 0.5, 0.8333, 0.3636], ["N", 0.5, 0.3333, 0.3636], ["N", 0.6667, 0.6667, 0.3636], ["N", 0.8333, 1.0, 0.3636], ["N", 0.6667, 0.1667, 0.3636], ["N", 0.8333, 0.5, 0.3636], ["N", 0.0, 0.8333, 0.3636], ["N", 1.0, 0.3333, 0.3636], ["H", 0.3333, 1.0, 0.3418], ["H", 0.1667, 0.1667, 0.3418], ["H", 0.3333, 0.5, 0.3418], ["H", 0.5, 0.8333, 0.3418], ["H", 0.6667, 0.6667, 0.3418], ["H", 0.6667, 0.1667, 0.3418], ["H", 0.8333, 0.5, 0.3418], ["H", 0.0, 0.8333, 0.3418], ["H", 1.0, 0.3333, 0.3418], ["Ga", 0.9963, 0.4964, 0.0009], ["Ga", 0.165, 0.8328, 0.0011], ["Ga", 0.0005, 0.0031, 0.9996], ["Ga", 0.165, 0.3357, 0.9993], ["Ga", 0.3328, 0.6661, 0.9987], ["Ga", 0.3329, 0.1688, 0.9992], ["Ga", 0.4938, 0.4968, 0.9972], ["Ga", 0.6708, 0.8336, 0.9991], ["Ga", 0.4954, 0.9991, 0.0001], ["Ga", 0.6622, 0.3317, 0.9985], ["Ga", 0.8312, 0.6637, 0.0073], ["Ga", 0.8312, 0.1658, 0.0007], ["N", 0.1651, 0.665, 0.0138], ["N", 0.3308, 0.0014, 0.0138], ["N", 0.1668, 0.1689, 0.0134], ["N", 0.3322, 0.5007, 0.0132], ["N", 0.5011, 0.8324, 0.0125], ["N", 0.4969, 0.3346, 0.0134], ["N", 0.6624, 0.6631, 0.0126], ["N", 0.8338, 0.9998, 0.0141], ["N", 0.6633, 0.1662, 0.0135], ["N", 0.8304, 0.4968, 0.0143], ["N", 0.9974, 0.8336, 0.0138], ["N", 0.9978, 0.3313, 0.0141], ["Ga", 0.1671, 0.6662, 0.0553], ["Ga", 0.3338, 0.0012, 0.0554], ["Ga", 0.1674, 0.1676, 0.055], ["Ga", 0.3332, 0.5, 0.0549], ["Ga", 0.4999, 0.8331, 0.0548], ["Ga", 0.4995, 0.3337, 0.0548], ["Ga", 0.6636, 0.6659, 0.0557], ["Ga", 0.8336, 0.0002, 0.0554], ["Ga", 0.6662, 0.1667, 0.0552], ["Ga", 0.8328, 0.4975, 0.0563], ["Ga", 0.0014, 0.8353, 0.0562], ["Ga", 0.0002, 0.3327, 0.0556], ["N", 0.0, 0.5, 0.0691], ["N", 0.1667, 0.8333, 0.0691], ["N", 0.0, 0.0, 0.0691], ["N", 0.1667, 0.3333, 0.0691], ["N", 0.3333, 0.6667, 0.0691], ["N", 0.3333, 0.1667, 0.0691], ["N", 0.5, 0.5, 0.0691], ["N", 0.6667, 0.8333, 0.0691], ["N", 0.5, 0.0, 0.0691], ["N", 0.6667, 0.3333, 0.0691], ["N", 0.8333, 0.6667, 0.0691], ["N", 0.8333, 0.1667, 0.0691], ["Ga", 0.0, 0.5, 0.1109], ["Ga", 0.1667, 0.8333, 0.1109], ["Ga", 0.0, 0.0, 0.1109], ["Ga", 0.1667, 0.3333, 0.1109], ["Ga", 0.3333, 0.6667, 0.1109], ["Ga", 0.3333, 0.1667, 0.1109], ["Ga", 0.5, 0.5, 0.1109], ["Ga", 0.6667, 0.8333, 0.1109], ["Ga", 0.5, 0.0, 0.1109], ["Ga", 0.6667, 0.3333, 0.1109], ["Ga", 0.8333, 0.6667, 0.1109], ["Ga", 0.8333, 0.1667, 0.1109], ["N", 0.1667, 0.6667, 0.1246], ["N", 0.3333, 1.0, 0.1246], ["N", 0.1667, 0.1667, 0.1246], ["N", 0.3333, 0.5, 0.1246], ["N", 0.5, 0.8333, 0.1246], ["N", 0.5, 0.3333, 0.1246], ["N", 0.6667, 0.6667, 0.1246], ["N", 0.8333, 1.0, 0.1246], ["N", 0.6667, 0.1667, 0.1246], ["N", 0.8333, 0.5, 0.1246], ["N", 0.0, 0.8333, 0.1246], ["N", 1.0, 0.3333, 0.1246], ["Ga", 0.1667, 0.6667, 0.1664], ["Ga", 0.3333, 1.0, 0.1664], ["Ga", 0.1667, 0.1667, 0.1664], ["Ga", 0.3333, 0.5, 0.1664], ["Ga", 0.5, 0.8333, 0.1664], ["Ga", 0.5, 0.3333, 0.1664], ["Ga", 0.6667, 0.6667, 0.1664], ["Ga", 0.8333, 1.0, 0.1664], ["Ga", 0.6667, 0.1667, 0.1664], ["Ga", 0.8333, 0.5, 0.1664], ["Ga", 0.0, 0.8333, 0.1664], ["Ga", 1.0, 0.3333, 0.1664], ["N", 0.0, 0.5, 0.18], ["N", 0.1667, 0.8333, 0.18], ["N", 0.0, 0.0, 0.18], ["N", 0.1667, 0.3333, 0.18], ["N", 0.3333, 0.6667, 0.18], ["N", 0.3333, 0.1667, 0.18], ["N", 0.5, 0.5, 0.18], ["N", 0.6667, 0.8333, 0.18], ["N", 0.5, 0.0, 0.18], ["N", 0.6667, 0.3333, 0.18], ["N", 0.8333, 0.6667, 0.18], ["N", 0.8333, 0.1667, 0.18], ["Ga", 0.0, 0.5, 0.2218], ["Ga", 0.1667, 0.8333, 0.2218], ["Ga", 0.0, 0.0, 0.2218], ["Ga", 0.1667, 0.3333, 0.2218], ["Ga", 0.3333, 0.6667, 0.2218], ["Ga", 0.3333, 0.1667, 0.2218], ["Ga", 0.5, 0.5, 0.2218], ["Ga", 0.6667, 0.8333, 0.2218], ["Ga", 0.5, 0.0, 0.2218], ["Ga", 0.6667, 0.3333, 0.2218], ["Ga", 0.8333, 0.6667, 0.2218], ["Ga", 0.8333, 0.1667, 0.2218], ["N", 0.1667, 0.6667, 0.2355], ["N", 0.3333, 1.0, 0.2355], ["N", 0.1667, 0.1667, 0.2355], ["N", 0.3333, 0.5, 0.2355], ["N", 0.5, 0.8333, 0.2355], ["N", 0.5, 0.3333, 0.2355], ["N", 0.6667, 0.6667, 0.2355], ["N", 0.8333, 1.0, 0.2355], ["N", 0.6667, 0.1667, 0.2355], ["N", 0.8333, 0.5, 0.2355], ["N", 0.0, 0.8333, 0.2355], ["N", 1.0, 0.3333, 0.2355], ["H", 0.3333, 1.0, 0.2573], ["H", 0.1667, 0.1667, 0.2573], ["H", 0.3333, 0.5, 0.2573], ["H", 0.5, 0.8333, 0.2573], ["H", 0.6667, 0.6667, 0.2573], ["H", 0.6667, 0.1667, 0.2573], ["H", 0.8333, 0.5, 0.2573], ["H", 0.0, 0.8333, 0.2573], ["H", 1.0, 0.3333, 0.2573], ["O", 0.1698, 0.8361, 0.6389], ["Sc", 0.6731, 0.6747, 0.6602], ["O", 0.3499, 0.3071, 0.851], ["O", 0.2111, 0.7817, 0.9071], ["O", 0.93, 0.4979, 0.7983], ["O", 0.0674, 0.7777, 0.7969], ["O", 0.1796, 0.4666, 0.8516], ["O", 0.8384, 0.6688, 0.6378], ["O", 0.2694, 0.8891, 0.7388], ["O", 0.6705, 0.3366, 0.6394], ["O", 0.0141, 0.2087, 0.6903], ["O", 0.4864, 0.9906, 0.9602], ["O", 0.8032, 0.1983, 0.7548], ["Sc", 0.3332, 0.5143, 0.9307], ["Y", 0.7442, 0.3555, 0.7686], ["Sc", 0.5305, 0.3687, 0.8272], ["O", 0.6586, 0.7373, 0.8592], ["O", 0.5119, 0.0068, 0.6375], ["Sc", 0.175, 0.6785, 0.6664], ["O", 0.1763, 0.516, 0.6833], ["O", 0.3054, 0.3282, 0.9096], ["Sc", 0.1472, 0.6535, 0.9434], ["O", 0.9877, 0.8144, 0.7419], ["O", 0.6619, 0.0105, 0.6929], ["Sc", 0.3428, 0.5121, 0.6672], ["Sc", 0.902, 0.6462, 0.8226], ["Sc", 0.0081, 0.3472, 0.6628], ["Y", 0.084, 0.6775, 0.7582], ["O", 0.6577, 0.8236, 0.6368], ["O", 0.7185, 0.4805, 0.8492], ["O", 0.1707, 0.9954, 0.6853], ["Sc", 0.8143, 0.9064, 0.8331], ["Sc", 0.7652, 0.0208, 0.7751], ["O", 0.645, 0.926, 0.8113], ["Sc", 0.22, 0.6343, 0.8813], ["O", 0.6585, 0.1524, 0.8627], ["O", 0.5646, 0.8682, 0.7509], ["Sc", 0.4566, 0.6381, 0.8506], ["O", 0.6736, 0.6682, 0.7395], ["Sc", 0.8394, 0.4993, 0.6634], ["O", 0.3616, 0.7468, 0.8422], ["Sc", 0.6875, 0.3241, 0.886], ["O", 0.8226, 0.1609, 0.9611], ["Sc", 0.5214, 0.3601, 0.936], ["O", 0.838, 0.3037, 0.9038], ["O", 0.3486, 0.3489, 0.6844], ["Y", 0.1387, 0.5798, 0.8191], ["Sc", 0.6787, 0.1716, 0.6619], ["O", 0.332, 0.1717, 0.9589], ["Sc", 0.1625, 0.9767, 0.7288], ["O", 0.5241, 0.6929, 0.6853], ["Sc", 0.1684, 0.1834, 0.9378], ["Y", 0.4858, 0.9963, 0.724], ["O", 0.8389, 0.9909, 0.736], ["Sc", 0.3777, 0.0822, 0.7812], ["O", 0.1713, 0.0366, 0.9056], ["O", 0.243, 0.6421, 0.7783], ["O", 0.3932, 0.6204, 0.8926], ["O", 0.7005, 0.8529, 0.96], ["Sc", 0.5139, 0.8423, 0.661], ["O", 0.4879, 0.1836, 0.8171], ["O", 0.2889, 0.9834, 0.8603], ["O", 0.3462, 0.175, 0.6391], ["Sc", 0.8523, 0.155, 0.7155], ["Sc", 0.6271, 0.6193, 0.7809], ["O", 0.5261, 0.1679, 0.7524], ["Sc", 0.3414, 0.0059, 0.6607], ["O", 0.5052, 0.5024, 0.6396], ["O", 0.0199, 0.0122, 0.9607], ["O", 0.1744, 0.3497, 0.6386], ["O", 0.0076, 0.514, 0.639], ["O", 0.3996, 0.9289, 0.7952], ["Sc", 0.808, 0.1291, 0.8822], ["O", 0.7135, 0.9665, 0.9073], ["O", 0.9084, 0.7676, 0.9051], ["Sc", 0.5068, 0.3378, 0.6674], ["O", 0.6516, 0.4749, 0.9039], ["Sc", 0.8239, 0.65, 0.7182], ["O", 0.6843, 0.5102, 0.6848], ["O", 0.49, 0.1906, 0.9058], ["O", 0.4797, 0.6177, 0.8059], ["O", 0.9281, 0.8049, 0.85], ["Y", 0.3186, 0.9882, 0.9343], ["Sc", 0.3362, 0.1603, 0.8797], ["Y", 0.4752, 0.9909, 0.8388], ["O", 0.9166, 0.0156, 0.7971], ["O", 0.3426, 0.6777, 0.6394], ["Sc", 0.6551, 0.993, 0.9449], ["O", 0.1572, 0.339, 0.9594], ["Sc", 0.9954, 0.8362, 0.6626], ["O", 0.0135, 0.9944, 0.6377], ["Y", 0.8783, 0.9221, 0.9258], ["O", 0.6118, 0.4396, 0.7885], ["O", 0.6518, 0.3498, 0.9609], ["Y", 0.1586, 0.1721, 0.6653], ["Sc", 0.0914, 0.8376, 0.8774], ["O", 0.8048, 0.7402, 0.8], ["O", 0.8417, 0.1925, 0.6376], ["O", 0.5014, 0.1565, 0.6846], ["Sc", 0.6753, 0.8251, 0.7186], ["O", 0.9302, 0.0961, 0.8556], ["O", 0.3538, 0.8519, 0.6833], ["Sc", 0.7527, 0.6444, 0.8787], ["O", 0.1908, 0.0625, 0.7674], ["O", 0.0654, 0.6584, 0.8554], ["Sc", 0.9711, 0.3257, 0.9363], ["O", 0.987, 0.488, 0.9617], ["Y", 0.1449, 0.2814, 0.8714], ["Sc", 0.4462, 0.7799, 0.7885], ["O", 0.9944, 0.6703, 0.6851], ["O", 0.1655, 0.8268, 0.9623], ["O", 0.3168, 0.6548, 0.9592], ["O", 0.8358, 0.3247, 0.6852], ["O", 0.8677, 0.5241, 0.7403], ["O", 0.474, 0.494, 0.9578], ["Sc", 0.9982, 0.9041, 0.7819], ["O", 0.1385, 0.498, 0.9147], ["O", 0.8243, 0.8009, 0.6888], ["O", 0.0034, 0.1765, 0.9119]]}, "structure_after_r2scan": {"lattice_angstrom": [[9.567, 5.524, 0.0], [-9.567, 5.524, 0.0], [0.0, 0.0, 46.836]], "sites_fractional": [["Ga", 0.0028, 0.501, 0.5991], ["Ga", 0.1673, 0.8328, 0.5992], ["Ga", 0.0011, 0.9989, 0.5993], ["Ga", 0.1695, 0.3358, 0.5991], ["Ga", 0.3362, 0.6678, 0.5996], ["Ga", 0.3359, 0.1683, 0.5996], ["Ga", 0.5018, 0.4999, 0.5998], ["Ga", 0.6693, 0.8341, 0.5983], ["Ga", 0.5032, 0.0007, 0.5978], ["Ga", 0.6678, 0.3326, 0.5994], ["Ga", 0.8356, 0.6664, 0.5981], ["Ga", 0.8364, 0.1681, 0.5991], ["N", 0.1695, 0.6674, 0.5857], ["N", 0.3345, 0.0005, 0.5858], ["N", 0.1689, 0.168, 0.586], ["N", 0.3366, 0.5018, 0.5858], ["N", 0.5014, 0.8334, 0.585], ["N", 0.5022, 0.3341, 0.5858], ["N", 0.6681, 0.6656, 0.5853], ["N", 0.836, 0.0013, 0.5855], ["N", 0.6689, 0.1679, 0.5851], ["N", 0.8348, 0.4987, 0.5856], ["N", 0.0019, 0.8328, 0.5851], ["N", 0.0034, 0.3355, 0.5853], ["Ga", 0.1672, 0.6668, 0.5439], ["Ga", 0.3333, 0.0001, 0.5439], ["Ga", 0.167, 0.167, 0.5441], ["Ga", 0.3339, 0.5004, 0.544], ["Ga", 0.4999, 0.8331, 0.5436], ["Ga", 0.5003, 0.3336, 0.544], ["Ga", 0.6666, 0.6662, 0.5437], ["Ga", 0.8339, 0.0004, 0.5438], ["Ga", 0.6672, 0.1671, 0.5436], ["Ga", 0.8335, 0.4996, 0.5438], ["Ga", 0.0004, 0.8334, 0.5436], ["Ga", 0.0006, 0.3337, 0.5438], ["N", 0.0, 0.5, 0.5299], ["N", 0.1667, 0.8333, 0.5299], ["N", 0.0, 0.0, 0.5299], ["N", 0.1667, 0.3333, 0.5299], ["N", 0.3333, 0.6667, 0.5299], ["N", 0.3333, 0.1667, 0.5299], ["N", 0.5, 0.5, 0.5299], ["N", 0.6667, 0.8333, 0.5299], ["N", 0.5, 0.0, 0.5299], ["N", 0.6667, 0.3333, 0.5299], ["N", 0.8333, 0.6667, 0.5299], ["N", 0.8333, 0.1667, 0.5299], ["Ga", 0.0, 0.5, 0.4882], ["Ga", 0.1667, 0.8333, 0.4882], ["Ga", 0.0, 0.0, 0.4882], ["Ga", 0.1667, 0.3333, 0.4882], ["Ga", 0.3333, 0.6667, 0.4882], ["Ga", 0.3333, 0.1667, 0.4882], ["Ga", 0.5, 0.5, 0.4882], ["Ga", 0.6667, 0.8333, 0.4882], ["Ga", 0.5, 0.0, 0.4882], ["Ga", 0.6667, 0.3333, 0.4882], ["Ga", 0.8333, 0.6667, 0.4882], ["Ga", 0.8333, 0.1667, 0.4882], ["N", 0.1667, 0.6667, 0.4745], ["N", 0.3333, 1.0, 0.4745], ["N", 0.1667, 0.1667, 0.4745], ["N", 0.3333, 0.5, 0.4745], ["N", 0.5, 0.8333, 0.4745], ["N", 0.5, 0.3333, 0.4745], ["N", 0.6667, 0.6667, 0.4745], ["N", 0.8333, 1.0, 0.4745], ["N", 0.6667, 0.1667, 0.4745], ["N", 0.8333, 0.5, 0.4745], ["N", 0.0, 0.8333, 0.4745], ["N", 1.0, 0.3333, 0.4745], ["Ga", 0.1667, 0.6667, 0.4327], ["Ga", 0.3333, 1.0, 0.4327], ["Ga", 0.1667, 0.1667, 0.4327], ["Ga", 0.3333, 0.5, 0.4327], ["Ga", 0.5, 0.8333, 0.4327], ["Ga", 0.5, 0.3333, 0.4327], ["Ga", 0.6667, 0.6667, 0.4327], ["Ga", 0.8333, 1.0, 0.4327], ["Ga", 0.6667, 0.1667, 0.4327], ["Ga", 0.8333, 0.5, 0.4327], ["Ga", 0.0, 0.8333, 0.4327], ["Ga", 1.0, 0.3333, 0.4327], ["N", 0.0, 0.5, 0.419], ["N", 0.1667, 0.8333, 0.419], ["N", 0.0, 0.0, 0.419], ["N", 0.1667, 0.3333, 0.419], ["N", 0.3333, 0.6667, 0.419], ["N", 0.3333, 0.1667, 0.419], ["N", 0.5, 0.5, 0.419], ["N", 0.6667, 0.8333, 0.419], ["N", 0.5, 0.0, 0.419], ["N", 0.6667, 0.3333, 0.419], ["N", 0.8333, 0.6667, 0.419], ["N", 0.8333, 0.1667, 0.419], ["Ga", 0.0, 0.5, 0.3773], ["Ga", 0.1667, 0.8333, 0.3773], ["Ga", 0.0, 0.0, 0.3773], ["Ga", 0.1667, 0.3333, 0.3773], ["Ga", 0.3333, 0.6667, 0.3773], ["Ga", 0.3333, 0.1667, 0.3773], ["Ga", 0.5, 0.5, 0.3773], ["Ga", 0.6667, 0.8333, 0.3773], ["Ga", 0.5, 0.0, 0.3773], ["Ga", 0.6667, 0.3333, 0.3773], ["Ga", 0.8333, 0.6667, 0.3773], ["Ga", 0.8333, 0.1667, 0.3773], ["N", 0.1667, 0.6667, 0.3636], ["N", 0.3333, 1.0, 0.3636], ["N", 0.1667, 0.1667, 0.3636], ["N", 0.3333, 0.5, 0.3636], ["N", 0.5, 0.8333, 0.3636], ["N", 0.5, 0.3333, 0.3636], ["N", 0.6667, 0.6667, 0.3636], ["N", 0.8333, 1.0, 0.3636], ["N", 0.6667, 0.1667, 0.3636], ["N", 0.8333, 0.5, 0.3636], ["N", 0.0, 0.8333, 0.3636], ["N", 1.0, 0.3333, 0.3636], ["H", 0.3333, 1.0, 0.3418], ["H", 0.1667, 0.1667, 0.3418], ["H", 0.3333, 0.5, 0.3418], ["H", 0.5, 0.8333, 0.3418], ["H", 0.6667, 0.6667, 0.3418], ["H", 0.6667, 0.1667, 0.3418], ["H", 0.8333, 0.5, 0.3418], ["H", 0.0, 0.8333, 0.3418], ["H", 1.0, 0.3333, 0.3418], ["Ga", 0.996, 0.4962, 0.0009], ["Ga", 0.1648, 0.8324, 0.0011], ["Ga", 0.9994, 0.0027, 0.9992], ["Ga", 0.1645, 0.3353, 0.999], ["Ga", 0.3323, 0.6656, 0.9987], ["Ga", 0.3321, 0.1682, 0.999], ["Ga", 0.4932, 0.4963, 0.9972], ["Ga", 0.6702, 0.8347, 0.9988], ["Ga", 0.4949, 0.9991, 1.0], ["Ga", 0.6614, 0.3312, 0.9984], ["Ga", 0.831, 0.6642, 0.0067], ["Ga", 0.8313, 0.1663, 0.0005], ["N", 0.165, 0.6648, 0.0139], ["N", 0.3307, 0.0013, 0.0138], ["N", 0.1661, 0.1685, 0.0132], ["N", 0.3317, 0.5002, 0.0132], ["N", 0.5005, 0.8326, 0.0126], ["N", 0.4964, 0.3342, 0.0134], ["N", 0.6623, 0.6638, 0.0125], ["N", 0.8336, 0.0003, 0.014], ["N", 0.6632, 0.1659, 0.0135], ["N", 0.8298, 0.4971, 0.0142], ["N", 0.9974, 0.8339, 0.0138], ["N", 0.9979, 0.3315, 0.0141], ["Ga", 0.1671, 0.6662, 0.0552], ["Ga", 0.3338, 0.0013, 0.0553], ["Ga", 0.1673, 0.1677, 0.0548], ["Ga", 0.333, 0.4998, 0.0547], ["Ga", 0.4998, 0.8331, 0.0546], ["Ga", 0.4992, 0.3335, 0.0547], ["Ga", 0.6635, 0.6659, 0.0554], ["Ga", 0.8336, 0.0003, 0.0552], ["Ga", 0.6661, 0.1666, 0.055], ["Ga", 0.8327, 0.4976, 0.0561], ["Ga", 0.0013, 0.8353, 0.056], ["Ga", 0.0002, 0.3326, 0.0554], ["N", 0.0, 0.5, 0.0691], ["N", 0.1667, 0.8333, 0.0691], ["N", 0.0, 0.0, 0.0691], ["N", 0.1667, 0.3333, 0.0691], ["N", 0.3333, 0.6667, 0.0691], ["N", 0.3333, 0.1667, 0.0691], ["N", 0.5, 0.5, 0.0691], ["N", 0.6667, 0.8333, 0.0691], ["N", 0.5, 0.0, 0.0691], ["N", 0.6667, 0.3333, 0.0691], ["N", 0.8333, 0.6667, 0.0691], ["N", 0.8333, 0.1667, 0.0691], ["Ga", 0.0, 0.5, 0.1109], ["Ga", 0.1667, 0.8333, 0.1109], ["Ga", 0.0, 0.0, 0.1109], ["Ga", 0.1667, 0.3333, 0.1109], ["Ga", 0.3333, 0.6667, 0.1109], ["Ga", 0.3333, 0.1667, 0.1109], ["Ga", 0.5, 0.5, 0.1109], ["Ga", 0.6667, 0.8333, 0.1109], ["Ga", 0.5, 0.0, 0.1109], ["Ga", 0.6667, 0.3333, 0.1109], ["Ga", 0.8333, 0.6667, 0.1109], ["Ga", 0.8333, 0.1667, 0.1109], ["N", 0.1667, 0.6667, 0.1246], ["N", 0.3333, 1.0, 0.1246], ["N", 0.1667, 0.1667, 0.1246], ["N", 0.3333, 0.5, 0.1246], ["N", 0.5, 0.8333, 0.1246], ["N", 0.5, 0.3333, 0.1246], ["N", 0.6667, 0.6667, 0.1246], ["N", 0.8333, 1.0, 0.1246], ["N", 0.6667, 0.1667, 0.1246], ["N", 0.8333, 0.5, 0.1246], ["N", 0.0, 0.8333, 0.1246], ["N", 1.0, 0.3333, 0.1246], ["Ga", 0.1667, 0.6667, 0.1664], ["Ga", 0.3333, 1.0, 0.1664], ["Ga", 0.1667, 0.1667, 0.1664], ["Ga", 0.3333, 0.5, 0.1664], ["Ga", 0.5, 0.8333, 0.1664], ["Ga", 0.5, 0.3333, 0.1664], ["Ga", 0.6667, 0.6667, 0.1664], ["Ga", 0.8333, 1.0, 0.1664], ["Ga", 0.6667, 0.1667, 0.1664], ["Ga", 0.8333, 0.5, 0.1664], ["Ga", 0.0, 0.8333, 0.1664], ["Ga", 1.0, 0.3333, 0.1664], ["N", 0.0, 0.5, 0.18], ["N", 0.1667, 0.8333, 0.18], ["N", 0.0, 0.0, 0.18], ["N", 0.1667, 0.3333, 0.18], ["N", 0.3333, 0.6667, 0.18], ["N", 0.3333, 0.1667, 0.18], ["N", 0.5, 0.5, 0.18], ["N", 0.6667, 0.8333, 0.18], ["N", 0.5, 0.0, 0.18], ["N", 0.6667, 0.3333, 0.18], ["N", 0.8333, 0.6667, 0.18], ["N", 0.8333, 0.1667, 0.18], ["Ga", 0.0, 0.5, 0.2218], ["Ga", 0.1667, 0.8333, 0.2218], ["Ga", 0.0, 0.0, 0.2218], ["Ga", 0.1667, 0.3333, 0.2218], ["Ga", 0.3333, 0.6667, 0.2218], ["Ga", 0.3333, 0.1667, 0.2218], ["Ga", 0.5, 0.5, 0.2218], ["Ga", 0.6667, 0.8333, 0.2218], ["Ga", 0.5, 0.0, 0.2218], ["Ga", 0.6667, 0.3333, 0.2218], ["Ga", 0.8333, 0.6667, 0.2218], ["Ga", 0.8333, 0.1667, 0.2218], ["N", 0.1667, 0.6667, 0.2355], ["N", 0.3333, 1.0, 0.2355], ["N", 0.1667, 0.1667, 0.2355], ["N", 0.3333, 0.5, 0.2355], ["N", 0.5, 0.8333, 0.2355], ["N", 0.5, 0.3333, 0.2355], ["N", 0.6667, 0.6667, 0.2355], ["N", 0.8333, 1.0, 0.2355], ["N", 0.6667, 0.1667, 0.2355], ["N", 0.8333, 0.5, 0.2355], ["N", 0.0, 0.8333, 0.2355], ["N", 1.0, 0.3333, 0.2355], ["H", 0.3333, 1.0, 0.2573], ["H", 0.1667, 0.1667, 0.2573], ["H", 0.3333, 0.5, 0.2573], ["H", 0.5, 0.8333, 0.2573], ["H", 0.6667, 0.6667, 0.2573], ["H", 0.6667, 0.1667, 0.2573], ["H", 0.8333, 0.5, 0.2573], ["H", 0.0, 0.8333, 0.2573], ["H", 1.0, 0.3333, 0.2573], ["O", 0.1681, 0.8309, 0.6391], ["Sc", 0.671, 0.6679, 0.6602], ["O", 0.3496, 0.3067, 0.8517], ["O", 0.2081, 0.778, 0.9072], ["O", 0.9224, 0.4805, 0.7997], ["O", 0.0632, 0.7596, 0.7973], ["O", 0.1769, 0.4596, 0.8522], ["O", 0.8367, 0.6632, 0.638], ["O", 0.2684, 0.8818, 0.7393], ["O", 0.6684, 0.3311, 0.6395], ["O", 0.0123, 0.2024, 0.6903], ["O", 0.4835, 0.9897, 0.9603], ["O", 0.7996, 0.1874, 0.7546], ["Sc", 0.3304, 0.5101, 0.9307], ["Y", 0.7439, 0.3455, 0.7689], ["Sc", 0.5249, 0.3601, 0.8267], ["O", 0.651, 0.7243, 0.8592], ["O", 0.5093, 0.0013, 0.6377], ["Sc", 0.1732, 0.6728, 0.6663], ["O", 0.1744, 0.5104, 0.6833], ["O", 0.3032, 0.3238, 0.9098], ["Sc", 0.1453, 0.651, 0.9432], ["O", 0.986, 0.8039, 0.7422], ["O", 0.6581, 0.0031, 0.6928], ["Sc", 0.3409, 0.5061, 0.6675], ["Sc", 0.8933, 0.6299, 0.8229], ["Sc", 0.0062, 0.3409, 0.663], ["Y", 0.0856, 0.669, 0.7577], ["O", 0.6557, 0.8176, 0.6371], ["O", 0.7118, 0.4686, 0.8494], ["O", 0.1681, 0.9889, 0.6858], ["Sc", 0.8069, 0.8927, 0.8329], ["Sc", 0.7613, 0.0085, 0.7746], ["O", 0.6421, 0.9135, 0.8113], ["Sc", 0.2169, 0.6296, 0.8812], ["O", 0.6515, 0.1447, 0.8625], ["O", 0.5615, 0.8565, 0.7512], ["Sc", 0.4482, 0.6231, 0.8508], ["O", 0.672, 0.6583, 0.7395], ["Sc", 0.8375, 0.4925, 0.6634], ["O", 0.3581, 0.737, 0.8425], ["Sc", 0.6829, 0.3182, 0.8855], ["O", 0.8219, 0.1619, 0.9611], ["Sc", 0.5175, 0.3549, 0.9359], ["O", 0.8359, 0.3002, 0.903], ["O", 0.3471, 0.3432, 0.6847], ["Y", 0.1334, 0.5712, 0.819], ["Sc", 0.6763, 0.1653, 0.6622], ["O", 0.328, 0.1676, 0.9589], ["Sc", 0.1588, 0.9672, 0.7293], ["O", 0.5219, 0.6864, 0.6853], ["Sc", 0.1647, 0.1793, 0.9375], ["Y", 0.4847, 0.9882, 0.7244], ["O", 0.8348, 0.9808, 0.7356], ["Sc", 0.3727, 0.0695, 0.7814], ["O", 0.1667, 0.0338, 0.9055], ["O", 0.2407, 0.6322, 0.7788], ["O", 0.3892, 0.6144, 0.8929], ["O", 0.6983, 0.8562, 0.9599], ["Sc", 0.5121, 0.8368, 0.6612], ["O", 0.4733, 0.1706, 0.8181], ["O", 0.2831, 0.9755, 0.8611], ["O", 0.3445, 0.1693, 0.6394], ["Sc", 0.8489, 0.1453, 0.7153], ["Sc", 0.6227, 0.6065, 0.7806], ["O", 0.5241, 0.1571, 0.7533], ["Sc", 0.3388, 0.9999, 0.6612], ["O", 0.5028, 0.4963, 0.6397], ["O", 0.0143, 0.0091, 0.9604], ["O", 0.1725, 0.3438, 0.6389], ["O", 0.0062, 0.5088, 0.639], ["O", 0.3967, 0.9178, 0.7958], ["Sc", 0.8054, 0.126, 0.8811], ["O", 0.7101, 0.9674, 0.9071], ["O", 0.9034, 0.7649, 0.9051], ["Sc", 0.5047, 0.3314, 0.6677], ["O", 0.6498, 0.4683, 0.9043], ["Sc", 0.8226, 0.64, 0.7184], ["O", 0.6826, 0.5031, 0.6848], ["O", 0.4844, 0.1844, 0.906], ["O", 0.477, 0.6046, 0.8063], ["O", 0.9212, 0.7914, 0.8499], ["Y", 0.3151, 0.9842, 0.9337], ["Sc", 0.3322, 0.1553, 0.8795], ["Y", 0.4668, 0.9803, 0.8394], ["O", 0.9107, 0.9995, 0.7968], ["O", 0.3404, 0.6722, 0.6396], ["Sc", 0.6538, 0.9965, 0.9446], ["O", 0.1549, 0.3355, 0.9593], ["Sc", 0.9927, 0.8303, 0.663], ["O", 0.0122, 0.989, 0.638], ["Y", 0.8752, 0.9226, 0.9247], ["O", 0.6104, 0.4282, 0.7885], ["O", 0.648, 0.3441, 0.9609], ["Y", 0.1574, 0.1663, 0.6658], ["Sc", 0.085, 0.8299, 0.8774], ["O", 0.7997, 0.7248, 0.8002], ["O", 0.8394, 0.1875, 0.6377], ["O", 0.4995, 0.1504, 0.685], ["Sc", 0.671, 0.8135, 0.7186], ["O", 0.9251, 0.0834, 0.8558], ["O", 0.3513, 0.8456, 0.6835], ["Sc", 0.7489, 0.6369, 0.8787], ["O", 0.1855, 0.049, 0.768], ["O", 0.0614, 0.6501, 0.856], ["Sc", 0.9687, 0.3241, 0.9356], ["O", 0.9864, 0.4858, 0.9619], ["Y", 0.1413, 0.2735, 0.8709], ["Sc", 0.4444, 0.7694, 0.789], ["O", 0.9924, 0.6634, 0.6853], ["O", 0.1646, 0.8244, 0.9624], ["O", 0.3139, 0.6511, 0.9594], ["O", 0.8338, 0.3187, 0.6852], ["O", 0.8676, 0.5158, 0.741], ["O", 0.4724, 0.4907, 0.9579], ["Sc", 0.9944, 0.8883, 0.7826], ["O", 0.1367, 0.4962, 0.9151], ["O", 0.8213, 0.7919, 0.689], ["O", 0.001, 0.1746, 0.9116]]}, "definitions": "The barrier for holes is the channel's valence edge less the insulator's, and that for electrons is the insulator's conduction edge less the channel's. By our own rule, the glass's valence edge passes over one filled level for every 20 anions, which in oxides usually puts it 0.2 to 0.7 eV under the highest, and with nitrogen can put it further. Its conduction edge passes over up to as many empty levels that are spread over fewer than ten atoms.", "run_times": ["r²SCAN and HSE06 on the channel's crystal (4 atoms): 11 s on 16 vCPUs (Intel Xeon).", "melt, quench and vibrations of the glass with PET-MAD, 6 runs (100 atoms): 1,062 to 2,041 s each on 4 vCPUs (AMD EPYC, Intel Xeon).", "r²SCAN relaxation of the glass in the DFT code, 6 runs (100 atoms): 71 to 405 s each on 16 vCPUs (AMD EPYC, Intel Xeon).", "levels of the glass in the DFT code, once with HSE06 and twice with dielectric-dependent PBE0, 6 runs (100 atoms): 217 to 459 s each on 16 vCPUs (AMD EPYC, Intel Xeon).", "melt and quench of the insulator on the channel with PET-MAD, 10 runs (287 atoms): 608 to 1,584 s each on 16 vCPUs (AMD EPYC, Intel Xeon).", "r²SCAN relaxation of the stack in the DFT code, 10 runs (377 atoms): 322 to 886 s each on 16 vCPUs (AMD EPYC, Intel Xeon)."]}